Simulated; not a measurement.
{"material": "amorphous Si₅₅H₃₇N₈ at 2.264 g/cm³", "nominal_atomic_percent": {"H": 37.0, "N": 8.0, "Si": 55.0}, "how_its_cells_were_made": "Learned potentials (NEPs) cooled 6 melts of about 137 atoms (starting temperature 2000 to 3000 K) at 4.7 to 25 K/ps, at the stated density. Of several coolings of each, the amorphous one of lowest energy was annealed by the learned potential PET-MAD. The amorphous ones were 6 from NEP89. VASP, in r²SCAN+rVV10 without spin, then relaxed each glass's atoms at 0 K. Springs hindered gas molecules from forming while it was hot. The density is an input. So fast a quench leaves far more dangling bonds than a real film has, and the composition may really crystallise or unmix.", "cell": "Number 6 of 6. One cell's values scatter about the glass's.", "atoms_in_the_cell": {"H": 51, "N": 11, "Si": 76}, "structure": {"method": "A learned potential's quench, last relaxed in r²SCAN+rVV10 by our DFT code.", "cubic_cell_side_angstrom": 11.973, "positions_angstrom": {"H": [[7.55, 1.41, 3.74], [0.35, 6.01, 6.46], [11.08, 11.67, 7.38], [7.91, 10.89, 0.44], [7.58, 2.47, 10.41], [9.37, 9.65, 8.79], [0.4, 11.44, 8.31], [11.03, 8.7, 3.02], [7.71, 4.84, 11.56], [9.66, 0.4, 1.27], [8.76, 6.45, 2.55], [10.14, 4.08, 9.82], [11.51, 9.4, 7.71], [10.12, 5.65, 8.63], [8.79, 1.69, 7.18], [11.47, 6.57, 3.78], [8.79, 3.51, 8.77], [7.21, 9.97, 2.29], [11.4, 11.11, 4.17], [4.67, 0.71, 8.4], [9.34, 8.63, 3.93], [1.65, 11.2, 1.03], [10.13, 9.65, 5.93], [0.05, 11.95, 1.82], [10.37, 6.26, 6.74], [1.03, 0.97, 6.75], [4.96, 3.26, 5.9], [11.52, 0.03, 5.85], [9.49, 8.19, 7.03], [2.67, 7.63, 11.39], [4.01, 2.31, 4.13], [4.84, 4.88, 4.14], [9.82, 9.22, 11.28], [11.11, 2.25, 7.65], [9.11, 6.29, 0.18], [9.84, 0.52, 3.24], [5.51, 1.7, 10.32], [8.62, 8.42, 1.15], [11.19, 7.98, 5.6], [10.41, 11.2, 9.34], [5.62, 3.72, 10.62], [11.01, 4.13, 6.89], [0.82, 10.04, 2.58], [7.82, 8.41, 10.77], [4.48, 6.27, 5.87], [5.98, 2.53, 3.34], [9.52, 10.19, 2.7], [9.52, 1.49, 9.41], [11.36, 0.4, 10.49], [0.53, 1.4, 4.4], [10.88, 10.95, 0.56]], "N": [[10.1, 2.32, 5.03], [6.57, 2.83, 0.82], [6.43, 2.6, 8.01], [9.63, 4.95, 4.54], [10.66, 4.93, 1.88], [7.48, 3.5, 5.54], [9.35, 3.11, 0.18], [8.47, 3.24, 2.84], [11.03, 2.26, 2.34], [0.2, 4.01, 4.13], [10.71, 0.05, 6.48]], "Si": [[11.52, 2.42, 4.0], [5.12, 6.37, 11.3], [2.32, 6.63, 8.42], [4.4, 11.58, 11.88], [3.1, 10.31, 7.91], [0.86, 5.17, 9.44], [2.29, 2.26, 1.45], [6.32, 7.83, 8.08], [4.22, 5.13, 1.03], [2.45, 10.28, 0.16], [9.82, 3.33, 1.78], [4.08, 10.09, 3.19], [7.95, 7.33, 9.75], [9.79, 6.49, 1.47], [10.69, 3.48, 11.06], [0.62, 8.36, 5.29], [6.63, 7.26, 3.43], [3.48, 7.44, 10.15], [3.5, 1.65, 11.53], [6.93, 9.01, 6.18], [0.08, 6.82, 10.93], [11.09, 9.61, 11.95], [5.43, 5.88, 7.14], [7.45, 11.07, 7.01], [5.33, 8.79, 4.56], [8.84, 3.43, 4.52], [9.28, 6.1, 5.78], [5.1, 11.88, 2.13], [5.08, 3.27, 11.94], [2.63, 11.49, 4.35], [3.7, 11.88, 6.33], [1.47, 11.16, 9.33], [7.39, 3.96, 8.58], [9.41, 0.12, 9.96], [8.71, 0.13, 0.18], [11.47, 8.11, 1.71], [8.39, 7.89, 4.79], [0.08, 1.64, 10.94], [5.95, 0.29, 5.72], [1.71, 7.16, 1.91], [3.45, 8.69, 1.47], [6.88, 0.1, 3.57], [6.78, 3.38, 2.44], [5.55, 8.46, 0.24], [6.21, 2.52, 6.26], [5.93, 1.25, 8.98], [7.42, 5.0, 6.51], [0.01, 4.94, 0.41], [2.15, 8.44, 6.99], [10.21, 6.85, 9.51], [9.4, 10.91, 5.81], [4.63, 9.14, 9.11], [0.19, 1.36, 1.32], [3.64, 7.6, 5.46], [5.83, 10.25, 10.68], [2.05, 4.62, 1.61], [7.24, 8.61, 1.72], [11.05, 5.18, 3.63], [3.5, 1.31, 3.14], [10.15, 1.76, 6.64], [0.95, 9.28, 10.6], [2.08, 1.74, 9.69], [2.33, 3.72, 6.37], [3.62, 4.77, 7.99], [7.87, 2.24, 11.84], [9.05, 11.29, 3.56], [1.91, 4.49, 4.11], [6.96, 5.37, 10.4], [2.81, 4.05, 10.11], [7.31, 11.4, 9.28], [1.93, 6.82, 4.17], [10.3, 8.67, 8.17], [2.3, 1.57, 7.24], [5.59, 5.29, 2.92], [0.69, 10.32, 4.03], [0.36, 4.72, 7.21]]}}, "density": {"method": "It's an input.", "g_per_cm3": 2.26}, "pressure": {"method": "The static pressure at that density, in r²SCAN+rVV10 by our DFT code.", "known_error": "It was within 1.5 GPa of VASP's in 19 films. It depends on the quench, and isn't a prediction of a deposited film's stress.", "gpa": 6.9}, "thermal_conductivity": {"method": "Calculated by the harmonic theory of Allen and Feldman, in r²SCAN+rVV10 without spin, by our plane-wave PAW DFT code. That relaxed the cell's atoms again at its volume, to 0.003 eV/Å, and found its force constants by perturbation theory, at 500 eV and the k-point (¼, ¼, ¼). They were interpolated to 4×4×4 wavevectors. The long-ranged forces of the Born charges are left out in this cell, and the levels there are smeared by 0.05 eV. A mode's diffusivity sums its couplings to the others by the heat flux, and we gave that sum's delta function a Gaussian's standard deviation of 1.2 meV, which is four spacings of the lower half of the modes. The modes have Bose–Einstein statistics, and the structure is frozen at every temperature. Anharmonicity, the long free paths of sound waves, any electrons' heat and a film's interfaces are left out.", "known_error": "It failed its check, and can read far too low. For 17 films of silicon nitride, silicon and carbon at room temperature, it gave a median 0.7 of the measured value, and 0.4 to 1.0 for eight in ten. It told them apart no better than one constant does. Hydrogenated silicon came out at a third of the measured value, and a bulk diamond-like carbon at under a tenth. Three carbon films read 0.8 to 1.5 at room temperature, and 0.4 to 0.9 at 100 K.", "at_300_k_w_per_m_k": 0.569, "along_x_y_and_z_at_300_k_w_per_m_k": [0.532, 0.577, 0.597], "by_temperature_w_per_m_k": {"100 K": 0.333, "150 K": 0.43, "200 K": 0.494, "250 K": 0.538, "300 K": 0.569, "400 K": 0.607, "500 K": 0.628, "600 K": 0.64}, "notes_on_the_results": {"cautions": ["Its response to a field was very uneven, or off by over 10% by the program's estimate, so it was run again without the field."]}}, "run_times": ["r²SCAN+rVV10 relaxation, perturbation theory with a field and Allen–Feldman sums in our DFT code (138 atoms): 2,022 s on 16 vCPUs (AMD EPYC).", "r²SCAN+rVV10 relaxation, perturbation theory and Allen–Feldman sums in our DFT code (138 atoms): 1,814 s on 16 vCPUs (AMD EPYC)."]}